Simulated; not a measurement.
{"step": "TaBr5* + H* → TaBr4* + HBr*", "face": "TaSi₂(10-12)", "about": "Part of a network of reactions for the thermal atomic layer deposition of TaSi2 on itself. The slab was cut from the crystal at rev-vdW-DF2's lattice (a = 4.800, c = 6.586 Å), and is 7.6 Å thick, with its lowest 52% of atoms held and Si outermost. In rev-vdW-DF2 it had the lowest surface energy of 24 endings of 6 low-index faces that aren't polar, each in its smallest cell, at chemical potentials midway between those of the film's equilibria with its two neighbouring solids. In rev-vdW-DF2's tests of this slab with Cl, CO and an adatom, a finer k-mesh than the energies' moved an energy of adsorption by up to 0.009 eV (0.6%), a wider cell (where the site was the same) by 0.01 eV (0.7%), and more held layers by 0.06 eV (3.8%), where the percentages are of those energies' mean size.", "method": "Plane-wave PAW DFT in our DFT code. rev-vdW-DF2 made the structures and vibrations, from starts that learned potentials proposed, and r²SCAN+rVV10, optB88-vdW and RPBE are single points on those structures. optB88-vdW is close kin to rev-vdW-DF2, so their agreement shows little, and RPBE has no dispersion, so it binds large fragments too weakly. A star marks what is adsorbed. Each fragment is alone in its cell on a clean face, where a film that grows is crowded and rough. Energies are electronic, with no zero-point energy unless they say so. The slab is Ta27Si60, with its lowest 45 atoms held, in a cell of 1.53 nm² by 25 Å, with a dipole correction. Its k-mesh is 2×2 shifted for structures and 3×3 shifted for energies, which are extrapolated from a Gaussian smearing of 0.2 eV. Each energy had a search for lower electronic states. rev-vdW-DF2's also tested for a magnet, and the other methods have spin only where it found one. Wavenumbers are with the slab held still, so by the reduced mass the stretch of a bond to one of its atoms is too low, by up to about half where that atom is much the lighter. Reactants and products are each at their lowest found, and apart, from runs that aren't among those timed here. For a metal complex that any cycle doses, a whole silane, H2, O2, O3 and N2O, that is only among the forms in which it lands from the gas. Atoms count as bonded within 1.22 times the sum of their covalent radii plus 0.1 Å, and hollows of different stacking aren't told apart.", "search": "The learned potential PET-MAD began 36 scans and 80 guesses with the bonds half made, and refined the lowest. Another learned potential climbed from 32 copies of the lowest tops. A second search began from a low pose of TaBr5* that DFT had relaxed. DFT tried 2 of the lowest paths, and a lower one may exist. Moves between sites and conformers are taken to be faster than the step. One calculator jumped between all these structures, which is the likely cause of any warning on its trajectory's energy.", "known_errors": ["Against 15 barriers of small molecules on Ru, Rh, Ir and NiAl, derived from measurements (three are those of functionals that match molecular beams, one of them RPBE), the mean absolute error was 0.41 eV (46% of the mean size) in rev-vdW-DF2, 0.50 (55%) in r²SCAN+rVV10, 0.35 (39%) in optB88-vdW and 0.16 (18%) in RPBE. On average rev-vdW-DF2 put the 7 from the gas 0.56 eV (77%) too low, the 5 splittings on the surface 0.29 eV (31%) too low and the 3 recombinations 0.28 eV (22%) too high. In rev-vdW-DF2, 29 differences between them of over 0.2 eV (0.87 on average) were 58% off, and 86% had the right sign. So rev-vdW-DF2 missed our pass mark (0.2 eV and 25%, with differences under 50% off and 85% right in sign). RPBE met it. Trends between faces are barely tested. No measured case had a halogen, a precursor or a large ligand, or was on Mo or a silicide.", "In all 26 whole reactions that were checked against tabulated enthalpies (of metal halides, carbonyls and RuO₄), all four methods put the way from the gaseous precursor to the film too far uphill, by a mean 1.6 to 1.9 eV a molecule (47% to 57% of the mean size). Their spread doesn't show this error, and how it's shared among the steps is unknown.", "A random 162 steps were searched again on PET-MAD alone, about three times as hard and from another seed. In rev-vdW-DF2 its top was over 0.1 eV lower (about 14% of a typical barrier) in 24, and that much higher in 11. Only 10 of the lower ones were converged saddles that lead to the products, and those were at most 0.5 eV lower.", "As a test of the program alone, VASP made r²SCAN+rVV10 single points on the same structures for 1099 steps of smaller fragments without spin. Its barriers differed from our DFT code's by a mean 0.004 eV (0.6% of their mean size), and by at most 0.03."], "outcome": "The top is a saddle that was converged on DFT's forces, with a negative curvature along its mode. DFT relaxations from its two sides gave the structures before and after it. Those could stop at 0.05 eV/Å, so either may be a shelf and no true minimum.", "top_above_the_reactants_eV": {"rev-vdW-DF2": 1.27, "r²SCAN+rVV10": 1.37, "optB88-vdW": 1.22, "RPBE": 1.29, "range": "0.15 eV, 12% of their mean size (0.15 eV without RPBE)"}, "reaction_energy_eV": {"rev-vdW-DF2": 0.73, "r²SCAN+rVV10": 0.82, "optB88-vdW": 0.72, "RPBE": 0.42, "range": "0.40 eV, 59% of their mean size (0.10 eV without RPBE)", "signs": "agree"}, "rates": {"about": "By transition-state theory, at kT/h over the highest in free energy of the top and the two sides, with no tunnelling, diffusion or count of equivalent paths. Where two fragments meet, a constant is per site, and is to be multiplied by both coverages. The adsorbate's atoms vibrate harmonically on a rigid slab, with imaginary modes and those under 50 cm⁻¹ raised to that, which understates the entropy of what is loosely bound.", "°C": [200, 300, 400], "forward": {"rev-vdW-DF2_zero_point_change_to_the_top_eV": -0.09, "rev-vdW-DF2_prefactor_over_the_top_at_300_°C_per_s": "1.4e+13", "log10_rate_constant_per_s": {"rev-vdW-DF2": [0.4, 2.7, 4.3], "r²SCAN+rVV10": [-0.6, 1.9, 3.6], "optB88-vdW": [1.0, 3.2, 4.7], "RPBE": [0.2, 2.5, 4.2], "range": [1.6, 1.3, 1.1], "range_without_RPBE": [1.6, 1.3, 1.1]}}, "backward": {"rev-vdW-DF2_zero_point_change_to_the_top_eV": -0.05, "rev-vdW-DF2_prefactor_over_the_top_at_300_°C_per_s": "2.6e+11", "log10_rate_constant_per_s": {"rev-vdW-DF2": [6.1, 7.1, 7.7], "r²SCAN+rVV10": [6.1, 7.0, 7.7], "optB88-vdW": [6.7, 7.5, 8.0], "RPBE": [2.7, 4.2, 5.3], "range": [4.0, 3.3, 2.7], "range_without_RPBE": [0.6, 0.5, 0.3]}}}, "in_rev-vdW-DF2": {"apart": {"TaBr5*": "Ta to 4 Si and 2 Ta; Br to 1 Si (×2); Br to 1 Ta (×2)", "H*": "H to 1 Si and 1 Ta", "TaBr4*": "Ta to 5 Si and 2 Ta; Br to 1 Si (×2); Br to 1 Ta (×2)", "HBr*": "no bond to the slab"}, "along_the_path": {"before": {"eV_against_the_top_on_the_structures_mesh": -0.78, "parting_Ta1–Br3_Å": 2.84, "forming_Br3–H7_Å": 3.12, "bonded": "Ta to 2 Si and 3 Ta; Br to 1 Ta (×2); Br to 1 Si; Br to 1 Si and 1 Ta; H to 1 Si and 1 Ta"}, "top": {"eV_against_the_top_on_the_structures_mesh": 0.0, "parting_Ta1–Br3_Å": 4.09, "forming_Br3–H7_Å": 1.62, "bonded": "Ta to 3 Si and 3 Ta; Br to 1 Ta (×3)"}, "after": {"eV_against_the_top_on_the_structures_mesh": -0.11, "parting_Ta1–Br3_Å": 4.78, "forming_Br3–H7_Å": 1.47, "bonded": "Ta to 3 Si and 3 Ta; Br to 1 Ta (×3)"}}, "at_the_top": {"bonds_to_the_slab_Å": {"Ta1–Si(s)": [2.49, 2.53, 3.26], "Ta1–Ta(s)": [3.37, 3.45, 3.46], "Br2–Ta(s)": [2.75], "Br4–Ta(s)": [2.71], "Br5–Ta(s)": [2.73]}, "own_bonds_Å": {"Ta1–Br2": 2.63, "Ta1–Br4": 2.69, "Ta1–Br5": 2.68, "Ta1–Br6": 2.52, "Br3–H7": 1.62}, "bader_charge_e": -0.73, "bader_charges_e": {"Ta1": 1.47, "Br2": -0.49, "Br3": -0.3, "Br4": -0.49, "Br5": -0.49, "Br6": -0.48, "H7": 0.06}, "work_function_eV": {"clean": 4.94, "with_it": 5.32}, "d_band_centre_of_the_bonded_atoms_when_clean_eV": 0.61, "largest_move_of_a_slab_atom_Å": 0.29, "wavenumbers_cm-1": "125i 18 40 45 56 64 69 78 97 105 116 139 141 148 157 164 184 220 473 537 702", "structure_Å": "Ta1 0.00 0.00 1.33; Br2 -2.34 -1.17 1.61; Br3 0.66 -3.86 2.51; Br4 2.57 -0.39 2.03; Br5 0.84 2.53 1.57; Br6 -0.31 0.21 3.82; H7 0.63 -4.96 1.32; Si(s) 0.37 -0.33 -1.89; Ta(s) 1.25 2.12 -1.10; Ta(s) -1.97 -1.45 -1.10; Ta(s) 2.63 -0.72 -0.66; Si(s) -1.30 1.24 -0.39; Si(s) 0.37 -2.11 -0.01"}}, "run_times": ["a search for a fragment's poses with the learned potential PET-MAD (93 atoms): 1,384 s on 16 vCPUs (AMD EPYC).", "a search for a step's saddles with the learned potential PET-MAD, 2 runs (94 atoms): 3,497 to 4,711 s each on 16 vCPUs (AMD EPYC, Intel Xeon).", "rev-vdW-DF2 search for a saddle and its ends in our DFT code, with the learned potential PET-MAD choosing the steps, 2 runs (94 atoms): 715 to 737 s each on 16 vCPUs (AMD EPYC, Intel Xeon).", "rev-vdW-DF2 relaxation of a slab in our DFT code (87 atoms): 36 s on 16 vCPUs (AMD EPYC).", "rev-vdW-DF2 single point on a slab in our DFT code, with a search for lower electronic states, 3 runs (87 to 94 atoms): 24 to 551 s each on 16 vCPUs (AMD EPYC).", "r²SCAN+rVV10 single point on a slab in our DFT code, with a search for lower electronic states, 2 runs (87 to 94 atoms): 135 to 238 s each on 16 vCPUs (AMD EPYC).", "optB88-vdW single point on a slab in our DFT code, with a search for lower electronic states, 2 runs (87 to 94 atoms): 43 to 99 s each on 16 vCPUs (AMD EPYC).", "RPBE single point on a slab in our DFT code, with a search for lower electronic states, 2 runs (87 to 94 atoms): 48 to 81 s each on 16 vCPUs (AMD EPYC).", "searches for saddles and their ends with a learned potential, and not DFT (94 atoms): 13 s on one shared H100.", "rev-vdW-DF2 force constants of an adsorbate by finite differences in our DFT code, 2 runs (94 atoms): 389 to 442 s each on 16 vCPUs (AMD EPYC)."]}